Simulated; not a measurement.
{"formula": "ZrRuPdIn", "space_group": "F-43m", "property": "Bader charges", "method": {"name": "r²SCAN, with Bader's analysis of the density", "program": "our DFT code", "known_error": "In our tests on over 100 crystals, our DFT code's and VASP's mean charges of an element differed by 0.01 e in the median, and by about 0.3 e at most, in perchlorates, where our DFT code's match a calculation with all the electrons."}, "notes": ["A Bader charge is not an oxidation state: in a salt it's usually smaller, and in an alloy it also counts how the atoms share the space.", "Our own script averages the atoms' charges, and gives any maximum of the density on a bond between two like atoms of a non-metal or metalloid to those atoms.", "Electrons between the atoms, as in an electride, count as an atom's unless the density has a maximum there."], "values": {"mean_charges_e": {"Zr": 1.65, "Ru": -1.09, "Pd": -0.91, "In": 0.35}, "mean_basin_volumes_Å3": {"Zr": 13.2, "Ru": 20.5, "Pd": 19.0, "In": 16.5}}, "structure": {"cell": {"a": 6.515}, "sites": [["Zr", "4a", 0, 0, 0], ["Ru", "4c", 0.25, 0.25, 0.25], ["Pd", "4d", 0.75, 0.75, 0.75], ["In", "4b", 0.5, 0.5, 0.5]], "relaxed_in": "r²SCAN", "starting_structure": "a calculated one from the Alexandria database"}, "ground_state": {"method": "r²SCAN", "program": "our DFT code", "energy_above_hull_meV_per_atom": 85, "magnetic_order": "none"}, "run_times": {"this_property": ["Our DFT code, r²SCAN single point with Bader charges (4 atoms, 15×15×15 k-mesh): 10 s on 4 vCPUs (AMD EPYC)."]}}